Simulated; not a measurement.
{"material": "amorphous Hf₀.₈Sc₀.₂O₁.₉ on GaN", "family": "amorphous insulators on GaN and silicon carbide", "design": {"channel": "GaN", "host": "Hf", "guest": "Sc", "share": 0.2, "nitrogen": 0}, "what": "one cell of amorphous Hf₀.₈Sc₀.₂O₁.₉", "formula": "Hf24Sc6O57", "method": "Quenched from the melt with the learned potential PET-MAD, which also gave the vibrations, and relaxed with its cell in r²SCAN (our DFT code). The gap with vibrations is from one snapshot, so its difference from the gap at rest is noisy. A gap is at Γ. It passes over one filled level for every 20 anions, and up to as many empty ones that are spread over fewer than ten atoms. The optical permittivity is from r²SCAN in VASP.", "check_against_measurements": {"summary": "Barriers for holes were compared with 18 photoemission values from three groups, mostly of simple oxides on GaN. A change of insulator within one group's values was 0.63 eV off, against 1.03 eV for predicting no change, but among the metal oxides alone it was hardly better than predicting no change. Barriers for electrons failed the same check (1.6 eV off, no better than no change), and oxynitrides, the interface's own dipole and the other properties are unchecked.", "properties": {"barrier for holes": {"bar": "missed, with an error in a change of 0.63 eV, where 0.5 was allowed and predicting no change gives 1.03", "least_change_taken_as_resolved": "0.65 eV"}}, "failed": {"barrier for electrons": "an error in a change of 1.63 eV, against a bar of 0.50 and 1.60 for predicting no change"}}, "known_limit": "Against 12 measured cases on GaN and SiC, ten of this method's conduction edges were within about 0.8 eV, as often high as low. MgO's was about 3 eV too low, and that of an oxide of Al and Ti 1.5 eV too high. So a change in the barrier for electrons between insulators was no better than predicting none.", "caveats": ["By our own rule, a cell is partly crystallised if its cations' strongest Bragg peak is over half a perfect crystal's. Glassy ones have 0.15 to 0.4 of it, and some lie between.", "The hybrid's gaps of these glasses can miss those of real films by about 2 eV either way. Silica's is 9.9 eV against a measured 8.9 (Afanas'ev and Stesmans, 2000), and MgO's barriers on GaN are 2.3 eV for holes and 0.1 for electrons, against a measured 1.2 and 2.8 (Supardan and colleagues, 2019)."], "quench_ps": 14.4, "partly_crystallised": false, "density_g_cm3": 8.144, "optical_permittivity_zz": 4.1, "gap_ev": {"r2scan": 4.519, "hse06": 5.697, "dielectric_dependent_pbe0": 6.399, "dielectric_dependent_pbe0_with_vibrations": 6.193}, "cations": {"Hf": {"anions_around": 6.333, "median_bond_angstrom": 2.103}, "Sc": {"anions_around": 6.0, "median_bond_angstrom": 2.15}}, "largest_force_left_ev_angstrom": 0.052, "structure_from_learned_potential": {"lattice_angstrom": [[10.323, 0.0, 0.0], [0.0, 10.323, 0.0], [0.0, 0.0, 10.323]], "sites_fractional": [["O", 0.8463, 0.4522, 0.1609], ["O", 0.7574, 0.9589, 0.2733], ["Hf", 0.2989, 0.8143, 0.4765], ["Hf", 0.6308, 0.7208, 0.5677], ["O", 0.6532, 0.0365, 0.7897], ["Sc", 0.3024, 0.2493, 0.1545], ["Hf", 0.2084, 0.4935, 0.6711], ["O", 0.4847, 0.7463, 0.3861], ["O", 0.2247, 0.0496, 0.5208], ["O", 0.1261, 0.4132, 0.8723], ["O", 0.7598, 0.2174, 0.2757], ["O", 0.3994, 0.8926, 0.8946], ["O", 0.4705, 0.8648, 0.6019], ["O", 0.2663, 0.6664, 0.3258], ["O", 0.7196, 0.9022, 0.533], ["Hf", 0.1424, 0.0323, 0.3299], ["O", 0.0955, 0.3209, 0.1554], ["O", 0.704, 0.059, 0.0348], ["Hf", 0.9849, 0.4186, 0.0162], ["Sc", 0.9055, 0.5474, 0.5138], ["Sc", 0.1402, 0.9465, 0.9899], ["Hf", 0.5203, 0.034, 0.9441], ["O", 0.1655, 0.0593, 0.8156], ["Sc", 0.5991, 0.0896, 0.2568], ["O", 0.0137, 0.3455, 0.4354], ["O", 0.2423, 0.2011, 0.3301], ["O", 0.895, 0.7575, 0.2068], ["O", 0.5275, 0.2585, 0.1474], ["Hf", 0.4797, 0.4573, 0.108], ["Hf", 0.8612, 0.2302, 0.4361], ["O", 0.1096, 0.7419, 0.8968], ["Hf", 0.8337, 0.102, 0.8569], ["O", 0.8651, 0.2645, 0.9654], ["O", 0.4807, 0.1977, 0.6413], ["Hf", 0.7928, 0.8756, 0.0813], ["Hf", 0.5828, 0.0388, 0.591], ["Hf", 0.0808, 0.001, 0.6508], ["O", 0.3275, 0.4359, 0.2461], ["Hf", 0.4156, 0.5358, 0.4072], ["O", 0.7181, 0.1768, 0.5568], ["O", 0.04, 0.5785, 0.6577], ["O", 0.9531, 0.8571, 0.6581], ["O", 0.9409, 0.1311, 0.7046], ["Sc", 0.7298, 0.3033, 0.1058], ["Hf", 0.2342, 0.6096, 0.9892], ["O", 0.248, 0.2953, 0.682], ["O", 0.0207, 0.5911, 0.3611], ["O", 0.9672, 0.0565, 0.4375], ["O", 0.4167, 0.638, 0.0608], ["O", 0.4979, 0.0771, 0.4176], ["Hf", 0.4332, 0.7947, 0.1931], ["O", 0.3234, 0.3896, 0.005], ["Hf", 0.8631, 0.8731, 0.405], ["Hf", 0.6976, 0.5714, 0.8487], ["O", 0.8914, 0.5395, 0.889], ["O", 0.7804, 0.4039, 0.4959], ["O", 0.2196, 0.1199, 0.0438], ["O", 0.4269, 0.1853, 0.8951], ["O", 0.9367, 0.9688, 0.9492], ["O", 0.239, 0.7872, 0.0953], ["O", 0.0602, 0.9418, 0.1785], ["Hf", 0.9471, 0.7163, 0.7907], ["O", 0.4757, 0.344, 0.4422], ["O", 0.6384, 0.7617, 0.1394], ["O", 0.312, 0.589, 0.8103], ["O", 0.3272, 0.6377, 0.5726], ["Hf", 0.0975, 0.742, 0.2379], ["Hf", 0.6144, 0.3517, 0.5876], ["Hf", 0.2449, 0.236, 0.872], ["O", 0.792, 0.7609, 0.9172], ["O", 0.5644, 0.5427, 0.5409], ["O", 0.2992, 0.9171, 0.3057], ["O", 0.222, 0.8442, 0.6606], ["O", 0.647, 0.4764, 0.0156], ["O", 0.5675, 0.5292, 0.2682], ["O", 0.79, 0.6406, 0.6692], ["Hf", 0.3784, 0.7675, 0.754], ["Hf", 0.1299, 0.4377, 0.3096], ["O", 0.652, 0.4076, 0.7636], ["Hf", 0.3346, 0.2283, 0.5101], ["O", 0.7782, 0.6847, 0.4197], ["Sc", 0.7422, 0.6104, 0.2287], ["O", 0.0821, 0.842, 0.414], ["O", 0.5644, 0.6946, 0.7602], ["O", 0.0956, 0.5669, 0.1206], ["O", 0.4833, 0.9759, 0.1357], ["O", 0.2485, 0.4271, 0.4817]]}, "structure_after_r2scan": {"lattice_angstrom": [[10.461, -0.031, -0.004], [-0.031, 9.949, -0.257], [-0.004, -0.257, 10.714]], "sites_fractional": [["O", 0.8346, 0.4503, 0.1481], ["O", 0.7227, 0.9729, 0.2715], ["Hf", 0.3442, 0.8647, 0.4935], ["Hf", 0.6594, 0.7177, 0.5868], ["O", 0.6803, 0.0519, 0.7725], ["Sc", 0.2784, 0.2417, 0.1564], ["Hf", 0.2222, 0.5124, 0.653], ["O", 0.4667, 0.7501, 0.3734], ["O", 0.2054, 0.058, 0.5251], ["O", 0.1293, 0.4202, 0.8933], ["O", 0.7367, 0.2351, 0.2574], ["O", 0.43, 0.8806, 0.9156], ["O", 0.507, 0.86, 0.621], ["O", 0.247, 0.6323, 0.3195], ["O", 0.731, 0.9063, 0.5385], ["Hf", 0.1208, 0.0364, 0.3439], ["O", 0.0946, 0.3115, 0.1572], ["O", 0.6918, 0.0568, 0.0206], ["Hf", 0.981, 0.4192, 0.0198], ["Sc", 0.9228, 0.5593, 0.513], ["Sc", 0.1425, 0.9372, 0.0012], ["Hf", 0.4858, 0.06, 0.9895], ["O", 0.1514, 0.0758, 0.8436], ["Sc", 0.5764, 0.1141, 0.2956], ["O", 0.0157, 0.3533, 0.4237], ["O", 0.249, 0.1876, 0.3306], ["O", 0.8809, 0.7735, 0.205], ["O", 0.5162, 0.2348, 0.1281], ["Hf", 0.4789, 0.4467, 0.107], ["Hf", 0.8513, 0.2512, 0.4013], ["O", 0.1136, 0.7405, 0.9054], ["Hf", 0.8482, 0.085, 0.8509], ["O", 0.8748, 0.2496, 0.9654], ["O", 0.4915, 0.2173, 0.6309], ["Hf", 0.7624, 0.8746, 0.085], ["Hf", 0.5998, 0.0473, 0.6083], ["Hf", 0.0957, 0.0045, 0.6754], ["O", 0.3345, 0.4203, 0.2427], ["Hf", 0.4147, 0.5391, 0.3963], ["O", 0.6983, 0.174, 0.4966], ["O", 0.0515, 0.5762, 0.653], ["O", 0.978, 0.8565, 0.691], ["O", 0.9474, 0.1302, 0.7054], ["Sc", 0.722, 0.2796, 0.0822], ["Hf", 0.2313, 0.5968, 0.9843], ["O", 0.2569, 0.3067, 0.6827], ["O", 0.0083, 0.5926, 0.3475], ["O", 0.9396, 0.0746, 0.4074], ["O", 0.4115, 0.6255, 0.0613], ["O", 0.4558, 0.0384, 0.4528], ["Hf", 0.4244, 0.7917, 0.1924], ["O", 0.3226, 0.3788, 0.0077], ["Hf", 0.8428, 0.8846, 0.3856], ["Hf", 0.7009, 0.5529, 0.8528], ["O", 0.8929, 0.5382, 0.8956], ["O", 0.786, 0.4188, 0.4919], ["O", 0.2858, 0.0909, 0.0333], ["O", 0.4364, 0.1817, 0.8616], ["O", 0.9341, 0.9353, 0.9446], ["O", 0.2402, 0.7852, 0.1011], ["O", 0.0706, 0.9615, 0.1752], ["Hf", 0.9392, 0.7333, 0.8245], ["O", 0.4829, 0.322, 0.418], ["O", 0.6279, 0.7494, 0.1447], ["O", 0.3134, 0.5957, 0.8074], ["O", 0.3301, 0.6584, 0.566], ["Hf", 0.1034, 0.7456, 0.2492], ["Hf", 0.6179, 0.3617, 0.5673], ["Hf", 0.2608, 0.2476, 0.8627], ["O", 0.767, 0.7524, 0.9253], ["O", 0.5596, 0.5505, 0.5299], ["O", 0.2618, 0.8892, 0.3227], ["O", 0.2655, 0.8816, 0.6759], ["O", 0.6336, 0.4445, 0.9958], ["O", 0.5669, 0.5232, 0.2628], ["O", 0.8071, 0.6487, 0.6804], ["Hf", 0.4027, 0.7692, 0.7631], ["Hf", 0.136, 0.4458, 0.3079], ["O", 0.6778, 0.3984, 0.7378], ["Hf", 0.3391, 0.2249, 0.5089], ["O", 0.7773, 0.6842, 0.423], ["Sc", 0.7443, 0.6079, 0.2377], ["O", 0.0372, 0.8517, 0.4067], ["O", 0.5728, 0.6716, 0.7614], ["O", 0.0925, 0.5684, 0.1184], ["O", 0.4769, 0.9803, 0.1734], ["O", 0.2599, 0.4234, 0.4758]]}, "run_times": ["r²SCAN and HSE06 on the channel's crystal in our DFT code (4 atoms): 11 s on 16 vCPUs (Intel Xeon).", "melt, quench and vibrations of the glass with PET-MAD, 6 runs (87 atoms): 2,039 to 2,196 s each on 4 vCPUs (AMD EPYC).", "r²SCAN relaxation of the glass in our DFT code, 6 runs (87 atoms): 123 to 295 s each on 16 vCPUs (AMD EPYC, Intel Xeon).", "levels of the glass in our DFT code, once with HSE06 and twice with dielectric-dependent PBE0, 6 runs (87 atoms): 292 to 955 s each on 16 vCPUs (AMD EPYC, Intel Xeon).", "melt and quench of the insulator on the channel with PET-MAD, 10 runs (293 atoms): 838 to 5,181 s each on 16 vCPUs (AMD EPYC, Intel Xeon).", "r²SCAN relaxation of the stack in our DFT code, 10 runs (383 atoms): 419 to 1,387 s each on 16 vCPUs (AMD EPYC, Intel Xeon)."]}